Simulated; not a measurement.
{"formula": "ThNI", "space_group": "P4/nmm", "property": "point defect", "of": {"defect": "Nb on Th's site"}, "method": {"name": "r²SCAN+rVV10 supercell at one k-point, searched from several starting structures in PBEsol, corrected for its size, and set against HSE06's band edges", "program": "VASP 6.6.1, with our DFT code for the band edges and the permittivity, and pydefect 0.10.1 for the correction", "known_error": "Twenty donors' levels were 0.15 eV from measured ones on average, but the seven deeper than 0.1 eV were 0.4 off and the worst 1.4; formation energies were 0.5 eV off for Schottky and Frenkel pairs, nearly all in halides, and a like calculation of neutral oxygen vacancies was 0.8 eV off."}, "notes": ["Charges from +1 to −3 were calculated, in a supercell of 48 atoms whose images lie 11.6 Å apart. There, at one k-point, VASP relaxed 13 defect structures with PBEsol, and then, with r²SCAN+rVV10, the best at each charge that the defect held. A relaxation stops, often at its first step in the second functional, once it is predicted to gain under 4 meV more in the first or 8 meV in the second, and that gain is counted. One that runs out of steps may have up to 50 meV left. The size correction (after Kumagai and Oba) uses a static permittivity of 7 to 22 by axis.", "Where Nb has a partly filled d or f shell, its levels are less sure, since r²SCAN misplaces such a shell. Much of the conduction-band bottom lies on Th, whose 5f levels r²SCAN+rVV10 misplaces, so the defect's levels are less sure than usual.", "Places off the site weren't searched at a charge of +1, and so small an ion may lie lower at one. Only the nearest neighbours are listed, so longer bonds may be left out. HSE06 often makes so wide a gap too narrow, by a few tenths of an eV or, in the widest, by over 2 eV, so levels may lie further from one edge or both than is given, and one just inside the true gap may be missed. The edges' error also passes into the formation energies of charged states, and of those with a shallow or localised carrier.", "The remaining notes are on the crystal's structure and ground state.", "The gap in r²SCAN+rVV10 is typically 20 to 30% too narrow, by our tests.", "With spin–orbit coupling a gap in r²SCAN+rVV10 is usually too narrow, so it needn't be nearer the real one than the gap without."], "caution": "Some of these results are doubtful; see the notes after them.", "values": {"host_band_gap_eV": 3.71, "stable_charges": [1, 0, -1], "transition_levels": [{"charges": "+1/0", "above_valence_band_eV": 1.82, "below_conduction_band_eV": 1.9}, {"charges": "0/-1", "above_valence_band_eV": 3.26, "below_conduction_band_eV": 0.45}], "formation_energy_with_fermi_level_at_valence_band_top_eV": {"+1": -0.04, "0": 1.77, "-1": 5.04, "-2": 8.77, "-3": 13.07}, "formation_energy_with_fermi_level_in_mid_gap_eV": 1.77, "growth_for_these_energies": {"favours_the_defect": "most", "chemical_potentials_from_elements_at_0_K_eV": {"Nb": -0.49, "Th": -2.79}, "in_equilibrium_with": ["I₂ gas at 1000 K and 1 bar", "solid NbN from the Materials Project"]}, "unpaired_electrons": {"+1": 0, "0": 1, "-1": 0}, "capture_of_a_carrier": {"charge_before": 1, "captures": "electron", "zero_phonon_line_eV": 1.9, "relaxation_energy_eV": 0.47, "mean_phonon_energy_meV": 64, "huang_rhys_factor": null, "classical_barrier_to_nonradiative_capture_eV": 1.07, "emission_peak_if_radiative_eV": 1.43, "emission_width_at_300_K_eV": 0.45}}, "structure": {"origin_choice": 2, "cell": {"a": 4.108, "c": 9.267}, "sites": [["Th", "2c", 0.25, 0.25, 0.1227], ["N", "2a", 0.75, 0.25, 0], ["I", "2c", 0.25, 0.25, 0.6643]], "relaxed_in": "r²SCAN+rVV10", "starting_structure": "a calculated one from the Materials Project"}, "ground_state": {"method": "r²SCAN+rVV10", "program": "our DFT code", "energy_above_hull_meV_per_atom": 0, "magnetic_order": "none"}, "notes_on_the_results": {"notes": ["Aligned by the mean electrostatic potential, HSE06's valence-band top lies 0.37 eV below r²SCAN+rVV10's, and its conduction-band bottom 0.30 eV above r²SCAN+rVV10's, whose gap is 3.04 eV with the supercell's settings. These values leave out spin–orbit coupling, which narrows the ground state's gap by 0.24 eV. Unless it is said below, a deep level stays put while those edges move, so its depth changes by that edge's shift.", "At a charge of +1, it has 4 N at 2.06 Å, where Th had 4 N at 2.35 Å, and lies 0.5 Å off the site. At a charge of 0, with one unpaired electron and 87% of the atoms' spin on one Nb, it has 4 N at 2.08 Å, where Th had 4 N at 2.35 Å, and lies 0.5 Å off the site. At a charge of −1, it has 4 N at 2.09 Å, where Th had 4 N at 2.35 Å, and lies 0.6 Å off the site.", "At a charge of +1 the defect can capture an electron from the conduction-band bottom, which frees 1.90 eV. The atoms then move, by 3.0 amu^½ Å in mass-weighted distance, and give 0.47 eV to phonons, so the emission peaks at 1.43 eV. Of that relaxation, 0.20 eV is the correction for the cell's size, mostly for the ions' polarisation beyond it. The motion and its forces are only those within the cell. By the forces that set off that motion, the phonons' mean energy is 64 meV, and so the Huang–Rhys factor is 7.4. That makes the band 0.41 eV wide at half its height in the cold, and 0.45 eV at 300 K. The two states' parabolas cross 1.1 eV up, which is the classical barrier to capture without light. Any error in HSE06's gap passes into these energies. Stiff modes rule the phonons' mean energy, and far softer ones the atoms' motion, so that Huang–Rhys factor can't be trusted. In our tests in GaN, this method's emission peaks were 0.15 to 0.9 eV too low.", "I₂ and N₂ are taken as no richer than at 1000 K and 1 bar, and all else is at 0 K. With the Fermi level less than 0.04 eV above the valence-band top its energy is below zero, so it would form until it had pushed the Fermi level back."]}, "run_times": {"this_property": ["Our DFT code, r²SCAN single point, 2 runs (6 atoms): 3 s (64 k-points) and 8 s (256 k-points) on 4 vCPUs (Intel Xeon).", "Our DFT code, r²SCAN single point with band energies, 3 runs (6 atoms): from 4 s (64 k-points, bands at 10 k-points) to 9 s (64 k-points, bands at 55 k-points) on 4 vCPUs (Intel Xeon), summing to 18 s.", "Our DFT code, HSE06 single point with band energies (6 atoms, 36 k-points, bands at 2 k-points): 18 s on 16 vCPUs (Intel Xeon).", "Our DFT code, r²SCAN DFPT Γ-point phonons, permittivity and Born charges with their ground state (6 atoms, 64 k-points, 64-point k-mesh for the field's response in a reduced basis): 2.0 min on 4 vCPUs (Intel Xeon).", "pydefect, finite-size charge corrections, 15 runs: 2 to 3 s each on 4 vCPUs (AMD EPYC), summing to 41 s.", "Its runs, timed or not, include those on the perfect crystal, and any on an element, but not those behind its hull of competing phases."]}}